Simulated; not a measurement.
{"formula": "NaMgF3", "space_group": "Pnma", "property": "infrared spectrum", "method": {"name": "r²SCAN, from the harmonic vibrations at Γ and the Born charges", "program": "dft", "known_error": "In our tests of r²SCAN on 200 measured infrared and Raman lines of 41 crystals, half of the frequencies were within 1.6% and nine in ten within 7%, soft ones worst, but no intensity was compared with a measurement."}, "notes": ["By symmetry, the optical modes are 7Ag + 5B1g + 7B2g + 5B3g, seen in Raman spectra alone; 9B1u + 7B2u + 9B3u, seen in infrared spectra alone; and 8Au, seen in neither.", "Only a few kinds of bond are examined in naming a mode's motion, so it may also stretch others.", "The lines are at their harmonic, transverse frequencies. Stability away from Γ wasn't calculated. Intensities are areas, averaged over directions and for a mole of the formula as it's written. A relative one has the largest as 100, and is null where symmetry forbids the line. Brackets give the direction of the field that is absorbed. Only the main shares of the kinetic energy are given.", "The remaining notes are on the crystal's structure and ground state.", "The gap of a halide in r²SCAN is typically 25 to 35% too narrow, by our tests."], "caution": "Some of these results are doubtful; see the notes after them.", "values": {"infrared_active_lines": 25, "strongest_line_cm-1": 482, "its_intensity_km_per_mol": 159, "total_intensity_km_per_mol": 1090, "highest_polar_longitudinal_frequency_cm-1": 596, "lines": [{"frequency_cm-1": 100, "symmetry": "Ag", "relative_intensity": null, "raman_active": true, "kinetic_energy": "F 90%"}, {"frequency_cm-1": 101, "symmetry": "Au", "relative_intensity": null, "raman_active": false, "kinetic_energy": "F 59%, Na 27%"}, {"frequency_cm-1": 102, "symmetry": "B2u (∥ b)", "relative_intensity": 26, "raman_active": false, "kinetic_energy": "F 67%, Na 21%"}, {"frequency_cm-1": 132, "symmetry": "B1g", "relative_intensity": null, "raman_active": true, "kinetic_energy": "F 99%"}, {"frequency_cm-1": 138, "symmetry": "B2g", "relative_intensity": null, "raman_active": true, "kinetic_energy": "F 94%"}, {"frequency_cm-1": 144, "symmetry": "B3u (∥ a)", "relative_intensity": 12, "raman_active": false, "kinetic_energy": "Na 58%, F 34%"}, {"frequency_cm-1": 145, "symmetry": "B3g", "relative_intensity": null, "raman_active": true, "kinetic_energy": "Na 68%, F 32%"}, {"frequency_cm-1": 149, "symmetry": "B1u (∥ c)", "relative_intensity": 8, "raman_active": false, "kinetic_energy": "Na 67%, F 25%"}, {"frequency_cm-1": 150, "symmetry": "Ag", "relative_intensity": null, "raman_active": true, "kinetic_energy": "Na 76%, F 24%"}, {"frequency_cm-1": 156, "symmetry": "Au", "relative_intensity": null, "raman_active": false, "kinetic_energy": "Na 65%, F 31%"}, {"frequency_cm-1": 162, "symmetry": "B2g", "relative_intensity": null, "raman_active": true, "kinetic_energy": "Na 82%, F 18%"}, {"frequency_cm-1": 171, "symmetry": "B1g", "relative_intensity": null, "raman_active": true, "kinetic_energy": "Na 55%, F 45%"}, {"frequency_cm-1": 171, "symmetry": "B1u (∥ c)", "relative_intensity": 26, "raman_active": false, "kinetic_energy": "F 64%, Na 32%"}, {"frequency_cm-1": 176, "symmetry": "B2u (∥ b)", "relative_intensity": 30, "raman_active": false, "kinetic_energy": "Na 48%, F 27%, Mg 25%"}, {"frequency_cm-1": 189, "symmetry": "Ag", "relative_intensity": null, "raman_active": true, "kinetic_energy": "F 93%"}, {"frequency_cm-1": 190, "symmetry": "B3u (∥ a)", "relative_intensity": 28, "raman_active": false, "kinetic_energy": "Na 48%, F 44%"}, {"frequency_cm-1": 200, "symmetry": "Au", "relative_intensity": null, "raman_active": false, "kinetic_energy": "F 77%, Mg 17%"}, {"frequency_cm-1": 201, "symmetry": "B3u (∥ a)", "relative_intensity": 7, "raman_active": false, "kinetic_energy": "F 82%, Na 16%"}, {"frequency_cm-1": 204, "symmetry": "B2g", "relative_intensity": null, "raman_active": true, "kinetic_energy": "Na 91%"}, {"frequency_cm-1": 218, "symmetry": "Au", "relative_intensity": null, "raman_active": false, "kinetic_energy": "Mg 62%, F 38%"}, {"frequency_cm-1": 218, "symmetry": "Ag", "relative_intensity": null, "raman_active": true, "kinetic_energy": "Na 87%"}, {"frequency_cm-1": 221, "symmetry": "B1u (∥ c)", "relative_intensity": 0, "raman_active": false, "kinetic_energy": "F 81%, Na 17%"}, {"frequency_cm-1": 226, "symmetry": "B3g", "relative_intensity": null, "raman_active": true, "kinetic_energy": "F 68%, Na 32%"}, {"frequency_cm-1": 231, "symmetry": "B3u (∥ a)", "relative_intensity": 3, "raman_active": false, "kinetic_energy": "F 53%, Na 27%, Mg 20%"}, {"frequency_cm-1": 248, "symmetry": "Ag", "relative_intensity": null, "raman_active": true, "kinetic_energy": "F 81%, Na 19%"}, {"frequency_cm-1": 248, "symmetry": "B1u (∥ c)", "relative_intensity": 11, "raman_active": false, "kinetic_energy": "Na 48%, F 46%"}, {"frequency_cm-1": 253, "symmetry": "B2g", "relative_intensity": null, "raman_active": true, "kinetic_energy": "F 83%, Na 17%"}, {"frequency_cm-1": 255, "symmetry": "B1g", "relative_intensity": null, "raman_active": true, "kinetic_energy": "F 61%, Na 39%"}, {"frequency_cm-1": 278, "symmetry": "B2u (∥ b)", "relative_intensity": 3, "raman_active": false, "kinetic_energy": "F 59%, Mg 33%"}, {"frequency_cm-1": 280, "symmetry": "B3u (∥ a)", "relative_intensity": 0, "raman_active": false, "kinetic_energy": "F 68%, Na 24%"}, {"frequency_cm-1": 280, "symmetry": "B1u (∥ c)", "relative_intensity": 8, "raman_active": false, "kinetic_energy": "F 88%"}, {"frequency_cm-1": 286, "symmetry": "Au", "relative_intensity": null, "raman_active": false, "kinetic_energy": "F 61%, Mg 38%"}, {"frequency_cm-1": 297, "symmetry": "B2u (∥ b)", "relative_intensity": 57, "raman_active": false, "kinetic_energy": "F 54%, Mg 45%"}, {"frequency_cm-1": 305, "symmetry": "B3u (∥ a)", "relative_intensity": 70, "raman_active": false, "kinetic_energy": "F 64%, Mg 35%"}, {"frequency_cm-1": 311, "symmetry": "B3g", "relative_intensity": null, "raman_active": true, "kinetic_energy": "F 100%"}, {"frequency_cm-1": 312, "symmetry": "B2g", "relative_intensity": null, "raman_active": true, "kinetic_energy": "F 98%"}, {"frequency_cm-1": 316, "symmetry": "B1u (∥ c)", "relative_intensity": 64, "raman_active": false, "kinetic_energy": "F 58%, Mg 39%"}, {"frequency_cm-1": 316, "symmetry": "Ag", "relative_intensity": null, "raman_active": true, "kinetic_energy": "F 100%"}, {"frequency_cm-1": 331, "symmetry": "B2g", "relative_intensity": null, "raman_active": true, "kinetic_energy": "F 98%"}, {"frequency_cm-1": 364, "symmetry": "B1g", "relative_intensity": null, "raman_active": true, "kinetic_energy": "F 100%", "motion": "stretches Mg–F"}, {"frequency_cm-1": 365, "symmetry": "B3g", "relative_intensity": null, "raman_active": true, "kinetic_energy": "F 100%", "motion": "stretches Mg–F"}, {"frequency_cm-1": 369, "symmetry": "Ag", "relative_intensity": null, "raman_active": true, "kinetic_energy": "F 100%", "motion": "stretches Mg–F"}, {"frequency_cm-1": 404, "symmetry": "B1u (∥ c)", "relative_intensity": 21, "raman_active": false, "kinetic_energy": "Mg 93%", "motion": "stretches Mg–F"}, {"frequency_cm-1": 409, "symmetry": "B2u (∥ b)", "relative_intensity": 12, "raman_active": false, "kinetic_energy": "Mg 94%", "motion": "stretches Mg–F"}, {"frequency_cm-1": 409, "symmetry": "Au", "relative_intensity": null, "raman_active": false, "kinetic_energy": "Mg 95%", "motion": "stretches Mg–F"}, {"frequency_cm-1": 446, "symmetry": "B3u (∥ a)", "relative_intensity": 0, "raman_active": false, "kinetic_energy": "Mg 83%", "motion": "stretches Mg–F"}, {"frequency_cm-1": 451, "symmetry": "B1u (∥ c)", "relative_intensity": 0, "raman_active": false, "kinetic_energy": "Mg 86%", "motion": "stretches Mg–F"}, {"frequency_cm-1": 466, "symmetry": "B1g", "relative_intensity": null, "raman_active": true, "kinetic_energy": "F 95%", "motion": "stretches Mg–F"}, {"frequency_cm-1": 475, "symmetry": "B2u (∥ b)", "relative_intensity": 28, "raman_active": false, "kinetic_energy": "F 67%, Mg 33%", "motion": "stretches Mg–F"}, {"frequency_cm-1": 482, "symmetry": "B2g", "relative_intensity": null, "raman_active": true, "kinetic_energy": "F 100%", "motion": "stretches Mg–F"}, {"frequency_cm-1": 482, "symmetry": "B3u (∥ a)", "relative_intensity": 100, "raman_active": false, "kinetic_energy": "F 63%, Mg 36%", "motion": "stretches Mg–F"}, {"frequency_cm-1": 483, "symmetry": "Au", "relative_intensity": null, "raman_active": false, "kinetic_energy": "F 63%, Mg 37%", "motion": "stretches Mg–F"}, {"frequency_cm-1": 486, "symmetry": "Au", "relative_intensity": null, "raman_active": false, "kinetic_energy": "F 67%, Mg 33%", "motion": "stretches Mg–F"}, {"frequency_cm-1": 490, "symmetry": "B1u (∥ c)", "relative_intensity": 89, "raman_active": false, "kinetic_energy": "F 69%, Mg 30%", "motion": "stretches Mg–F"}, {"frequency_cm-1": 491, "symmetry": "B2u (∥ b)", "relative_intensity": 73, "raman_active": false, "kinetic_energy": "F 65%, Mg 35%", "motion": "stretches Mg–F"}, {"frequency_cm-1": 494, "symmetry": "B3u (∥ a)", "relative_intensity": 8, "raman_active": false, "kinetic_energy": "Mg 75%, F 25%", "motion": "stretches Mg–F"}, {"frequency_cm-1": 500, "symmetry": "B3g", "relative_intensity": null, "raman_active": true, "kinetic_energy": "F 100%", "motion": "stretches Mg–F"}]}, "structure": {"cell": {"a": 5.483, "b": 7.622, "c": 5.318}, "sites": [["Na", "4c", 0.0523, 0.25, 0.486], ["Mg", "4a", 0, 0, 0], ["F", "4c", 0.469, 0.25, 0.595], ["F", "8d", 0.2039, 0.5498, 0.7009]], "relaxed_in": "r²SCAN", "starting_structure": "a measured one from the Crystallography Open Database"}, "ground_state": {"method": "r²SCAN", "program": "dft", "energy_above_hull_meV_per_atom": 0, "magnetic_order": "none"}, "notes_on_the_results": {"notes": ["The second strongest line, at 490 cm⁻¹, is 89% as strong as the strongest, so a small error could make them change places.", "The Born charges, as means over directions and each element's atoms, are 1.07 for Na, 1.96 for Mg and −1.01 for F.", "The remaining notes are on the crystal's structure and ground state.", "Only estimates put some other structures of this formula higher, so one may still be lower. They rest partly on a stored DFT result in the DFT code's r²SCAN, and partly on a structure that a learned potential relaxed, and DFT didn't."]}, "run_times": {"this_property": ["r²SCAN DFPT Γ-point phonons, permittivity and Born charges with their ground state (20 atoms, 36 k-points, further k-points of its own for the field's response): 29 s on 16 vCPUs (AMD EPYC)."]}}